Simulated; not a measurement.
{"formula": "Sr2ZnGe2OS6", "space_group": "P-42_1m", "property": "vacancy", "of": {"defect": "S vacancy", "site": ["S", "4e", 0.3658, 0.8658, 0.7306], "charge": 0}, "method": {"name": "r²SCAN supercell, relaxed in a fixed cell", "program": "dft", "known_error": "In 25 pure metals the vacancy's energy was 0.3 eV from the measured one on average and up to 1.1 eV off, and five vacancies other than O's in compounds with a gap were 0.2 to 1.1 eV too low; no alloy or metallic compound was checked, and of magnetic compounds only two oxides, whose O vacancies were 0.3 and 0.9 eV too high."}, "notes": ["It is in a supercell of 72 atoms that repeats every 11.3 Å.", "In the compound the chemical potential of S is at most its element's, and wherever it is lower, the vacancy costs less by as much.", "Only the neutral defect was calculated, though in a crystal with a gap a charged one may cost less.", "An element's sites are numbered in the order in which the structure lists them.", "The remaining notes are on the crystal's structure and ground state.", "The gap in r²SCAN is typically 20 to 30% too narrow, by our tests."], "values": {"formation_energy_with_its_atom_put_in_its_element_eV": 1.64, "the_same_with_no_atom_moved_eV": 2.32, "element_as": "orthorhombic S₈ (space group Fddd)", "change_of_net_moment_muB": 0.0}, "structure": {"cell": {"a": 9.443, "c": 6.205}, "sites": [["Sr", "4e", 0.1584, 0.6584, 0.4998], ["Zn", "2a", 0, 0, 0], ["Ge", "4e", 0.3735, 0.8735, 0.0768], ["O", "2c", 0, 0.5, 0.8047], ["S", "4e", 0.3658, 0.8658, 0.7306], ["S", "8f", 0.0625, 0.1759, 0.7568]], "relaxed_in": "r²SCAN", "starting_structure": "a measured one from the Crystallography Open Database"}, "ground_state": {"method": "r²SCAN", "program": "dft", "energy_above_hull_meV_per_atom": 0, "magnetic_order": "none"}, "notes_on_the_results": {"notes": ["Of the sites that DFT relaxed, the cheapest is S1.", "Relaxing moves the nearest atom, Ge, by 0.27 Å inwards.", "The crystal's gap in r²SCAN is 2.87 eV, and the vacancy leaves 2.0 electrons in it, about 0.5 eV above the valence band.", "A learned potential (PET-OMat) gave DFT its first guesses, and found no other low minimum by pushing the atoms around this vacancy. Also relaxed: S2, 0.73 eV higher (its largest move is Zn's 1.10 Å, its shortest new contact is S–Zn at 2.61 Å and its highest filled level lies about 0.8 eV above the valence band)."]}, "run_times": {"this_property": ["The learned potential PET-OMat, relaxations of a supercell with a vacancy (71 atoms, 2 defect positions): 71 s on 16 vCPUs (AMD EPYC).", "r²SCAN relaxation in a fixed cell, 5 runs (4 k-points): from 28 s (72 atoms, 6 steps) to 71 s (71 atoms, 15 steps) on 16 vCPUs (AMD EPYC), summing to 4.1 min.", "r²SCAN single point, 11 runs (71 atoms): from 15 s (4 k-points) to 39 s (4 k-points, spin-polarised) on 16 vCPUs (AMD EPYC), summing to 5.5 min.", "r²SCAN single point, 2 runs (24 atoms): 22 s (12 k-points) and 34 s (36 k-points) on 4 vCPUs (AMD EPYC).", "Together these used 2.9 vCPU-hours.", "Its runs, timed or not, include those on the perfect crystal, but not any shared ones behind its element's energy."]}}